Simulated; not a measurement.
{"formula": "K3Ag3MgBr8", "space_group": "R-3m", "property": "effective masses", "method": {"name": "r²SCAN+rVV10 without spin–orbit coupling or phonons, as the bare bands' conductivity masses, averaged over each edge's carriers at 300 K", "program": "The DFT code and BoltzTraP2 26.3.1", "known_error": "In our tests against HSE06 with spin–orbit coupling, r²SCAN's mean masses were 8% off for the electrons of 12 semiconductors and 13% off for the holes of nine, which were mostly too light."}, "notes": ["A carrier's mass is the harmonic mean over directions.", "The distance to the next band is the least at one k-point, among the states within 0.1 eV of the edge.", "Spin–orbit coupling splits a degenerate valence top, and can make the holes' density-of-states mass lighter.", "Coordinates of k are in the reciprocal axes of the conventional cell.", "The remaining notes are on the crystal's structure and ground state.", "r²SCAN+rVV10 puts Cu's and Ag's filled d levels too high, so such a compound's gap is typically 1 to 2 eV too narrow, and can close."], "structure": {"cell": {"a": 8.343, "c": 22.155}, "sites": [["K", "9d", 0.5, 0, 0.5], ["Ag", "9e", 0.5, 0, 0], ["Mg", "3a", 0, 0, 0], ["Br", "6c", 0, 0, 0.2628], ["Br", "18h", 0.1566, 0.8434, 0.0679]], "relaxed_in": "r²SCAN+rVV10", "starting_structure": "a calculated one from the Alexandria database"}, "values": {"electron_mass_mₑ": 0.33, "electron_masses_by_direction_mₑ": {"in the ab plane": 0.32, "along c": 0.36}, "electron_density_of_states_mass_mₑ": 0.33, "effective_density_of_conduction_states_at_300_K_per_cm3": 4.7e+18, "conduction_bottom_at": "Γ", "distance_to_the_next_conduction_band_eV": 1.32, "hole_mass_mₑ": 2.6, "hole_masses_by_direction_mₑ": {"in the ab plane": 2.0, "along c": 6.0}, "hole_density_of_states_mass_mₑ": 6.1, "effective_density_of_valence_states_at_300_K_per_cm3": 3.7e+20, "valence_top_at": "zone-boundary point k = (0, 0, 1.5)", "distance_to_the_next_valence_band_eV": 0.0}, "ground_state": {"method": "r²SCAN+rVV10", "program": "dft", "energy_above_hull_meV_per_atom": 44, "magnetic_order": "none"}, "notes_on_the_results": {"notes": ["Two bands meet at the valence top, to within 5 meV.", "The remaining notes are on the crystal's structure and ground state.", "The crystal's relaxation began in space group C2/m with 15 atoms in the primitive cell, and ended within 0.03 Å of the higher symmetry of space group R-3m."]}, "run_times": {"this_property": ["r²SCAN+rVV10 single point with band energies, 6 runs (15 atoms, 3×3×3 k-mesh): from 9 s (bands at 39 k-points) to 68 s (bands at 320 k-points) on 16 vCPUs, summing to 3.1 min.", "BoltzTraP2, band interpolation and Boltzmann transport (15 atoms, 7 bands, 627 irreducible k-points): 17 s on 4 vCPUs (AMD EPYC).", "Together these used 51 vCPU-minutes."]}}